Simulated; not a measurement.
{"material": "monolayer MoSSe (S side down) on PdBi₂", "family": "contacts to monolayer semiconductors", "design": {"channel": "S-down-MoSSe", "contact": "PdBi2", "face": null}, "system": "monolayer MoSSe (S side down) on PdBi₂", "channel": "MoSSe (S side down)", "contact": "PdBi₂", "contact_structure": "β", "contact_face": "(001)", "method": "One unstrained sheet on a slab of the contact, relaxed in r²SCAN+rVV10 by our DFT code, with 0.1 eV of Gaussian smearing, from a structure that the learned potential PET-MAD had chosen and relaxed. The free sheet's HSE06 band edges, with spin–orbit shifts from r²SCAN in VASP, are placed by the electrostatic potential at the sheet's innermost atoms. The values are the cells' weighted mean.", "check_against_measurements": {"summary": "Against published spectra of 18 monolayers on clean conductors (such as those of Bruix et al.), hole barriers were 0.20 eV off (root mean square, and 0.64 at worst), and the change from one channel to another 0.13 eV off, while three monolayer transistors' electron barriers (Xing et al. and Liu et al.) were 0.16 to 0.63 eV under the calculated ones. The change from one contact to another is much less sure: in those spectra it was 0.23 eV off, no better than predicting no change (0.20), and in devices, mostly of thicker flakes that were calculated as one sheet, it was 0.34 eV off against 0.42, a gain that rests on one laboratory's series, with only 5 of 14 large calculated changes measured at half their size or more. One more measured contact gave no result, as its relaxation didn't settle. A later comparison, with one spectrum each of MoSSe, WSSe, PtTe₂, phosphorene, arsenene and PbI₂ (such as that of Sakano et al.), was worse: their hole barriers were 0.38 eV off (0.73 for phosphorene), and a change of channel 0.41 eV, against 0.73 for predicting none. Beyond those, only the dichalcogenides of Mo and W, PtSe₂, InSe and GaSe were compared. The other properties, the metallic compounds and most of the other contacts weren't.", "properties": {"electron barrier": {"bar": "missed, with an error of 0.23 eV in a change of contact in spectra, against 0.20 for predicting no change, though it met the bar in devices and, over all the spectra, for a change of channel", "least_change_taken_as_resolved": "0.45 eV"}, "hole barrier": {"bar": "missed, with an error of 0.23 eV in a change of contact in spectra, against 0.20 for predicting no change, though it met the bar in devices and, over all the spectra, for a change of channel", "least_change_taken_as_resolved": "0.45 eV"}}, "failed": {"a barrier's change between two contacts, against spectra": "an error in a change of 0.23 eV, against a bar of 0.40 and 0.20 for predicting no change, though it beat that against devices"}}, "limits": "This is an ideal, clean and static contact to an undoped sheet, unlike a metal that is evaporated straight onto one. The free sheet's edges are moved rigidly, which leaves out the contact's screening of the gap and the mixing of their states. Barriers read from transistors can be far lower. Only pure Fe, Co and Ni have spin, and no charge density wave is looked for, though a contact's free top layer can relax into one. The sheet can shift one thin slab's work function by up to about 0.3 eV.", "notes": ["its edges are moved with the potential at its middle, so once carriers enter a band that lies on one side, the barriers can be off by about 0.3 eV"], "definitions": "The electron barrier is the sheet's conduction edge less the Fermi level, and the hole barrier the Fermi level less its valence edge. The spacing is between the two facing planes of atoms. The work of separation parts the two without letting either relax.", "free_sheet": {"structure": "Janus 2H", "lattice_A": [3.237, 3.237], "ionisation_energy_eV": 6.376, "electron_affinity_eV": 4.429}, "values": {"electron_barrier_eV": 0.187, "hole_barrier_eV": 1.761, "work_function_of_slab_underside_eV": 3.811, "vacuum_level_change_on_adding_sheet_eV": 0.091, "rigid_work_of_separation_J_per_m2": 0.383, "spacing_between_outer_planes_A": 3.346}, "cells": [{"contact_thickness": "2 layers", "contact_strains": [0.0199, -0.0186], "area_A2": 136.09, "weight": 1, "values": {"electron_barrier_eV": 0.187, "hole_barrier_eV": 1.761, "work_function_of_slab_underside_eV": 3.811, "vacuum_level_change_on_adding_sheet_eV": 0.091, "rigid_work_of_separation_J_per_m2": 0.383, "spacing_between_outer_planes_A": 3.346}, "largest_force_eV_per_A": 0.023, "structure_from_learned_potential": {"cell_A": [[-9.71, 0.0, 0.0], [4.855, -14.015, 0.0], [0.0, 0.0, 30.695]], "symbols": ["Mo", "S", "Se", "Mo", "S", "Se", "Mo", "S", "Se", "Mo", "S", "Se", "Mo", "S", "Se", "Mo", "S", "Se", "Mo", "S", "Se", "Mo", "S", "Se", "Mo", "S", "Se", "Mo", "S", "Se", "Mo", "S", "Se", "Mo", "S", "Se", "Mo", "S", "Se", "Mo", "S", "Se", "Mo", "S", "Se", "Bi", "Bi", "Bi", "Bi", "Bi", "Bi", "Bi", "Bi", "Bi", "Bi", "Bi", "Bi", "Pd", "Pd", "Pd", "Pd", "Pd", "Pd", "Pd", "Pd", "Pd", "Pd", "Pd", "Pd", "Bi", "Bi", "Bi", "Bi", "Bi", "Bi", "Bi", "Bi", "Bi", "Bi", "Bi", "Bi", "Bi", "Bi", "Bi", "Bi", "Bi", "Bi", "Bi", "Bi", "Bi", "Bi", "Bi", "Bi", "Pd", "Pd", "Pd", "Pd", "Pd", "Pd", "Pd", "Pd", "Pd", "Pd", "Pd", "Pd", "Bi", "Bi", "Bi", "Bi", "Bi", "Bi", "Bi", "Bi", "Bi", "Bi", "Bi", "Bi"], "positions_A": [[-8.174, -15.057, 22.007], [-8.171, -13.187, 20.483], [-8.174, -13.191, 23.693], [-9.793, -12.26, 22.011], [-9.791, -10.393, 20.492], [-9.792, -10.387, 23.693], [-11.411, -9.453, 22.01], [-11.404, -7.586, 20.488], [-11.412, -7.582, 23.692], [-13.028, -6.647, 22.003], [-13.02, -4.777, 20.475], [-13.031, -4.779, 23.685], [-4.938, -15.054, 22.014], [-4.937, -13.178, 20.496], [-4.937, -13.184, 23.695], [-6.558, -12.249, 22.012], [-6.556, -10.381, 20.482], [-6.554, -10.381, 23.692], [-8.174, -9.451, 22.01], [-8.178, -7.584, 20.486], [-8.171, -7.58, 23.692], [-9.792, -6.649, 22.012], [-9.793, -4.779, 20.491], [-9.792, -4.777, 23.693], [-11.41, -3.843, 22.01], [-11.404, -1.971, 20.489], [-11.413, -1.975, 23.694], [-1.701, -15.058, 22.004], [-1.702, -13.189, 20.48], [-1.702, -13.192, 23.692], [-3.317, -12.25, 22.011], [-3.316, -10.382, 20.481], [-3.321, -10.382, 23.692], [-4.937, -9.447, 22.005], [-4.935, -7.577, 20.47], [-4.938, -7.58, 23.684], [-6.556, -6.646, 22.002], [-6.562, -4.776, 20.472], [-6.554, -4.779, 23.684], [-8.175, -3.843, 22.008], [-8.18, -1.972, 20.486], [-8.172, -1.976, 23.692], [-4.937, -3.845, 21.998], [-4.935, -1.975, 20.471], [-4.938, -1.979, 23.684], [-7.275, -2.337, 17.182], [0.006, -14.018, 17.097], [-4.849, -4.657, 17.262], [-2.424, -2.317, 17.138], [0.012, 0.013, 17.236], [-4.849, -9.315, 17.096], [-2.416, -6.993, 17.165], [0.005, -4.662, 17.067], [-2.42, -11.675, 17.166], [0.014, -9.348, 17.271], [2.434, -6.998, 17.167], [2.435, -11.667, 17.207], [-7.096, -4.663, 15.442], [-4.871, -2.422, 15.433], [-4.837, -6.897, 15.446], [-2.6, -4.664, 15.44], [0.039, -2.236, 15.429], [-4.874, -11.742, 15.461], [-2.252, -9.333, 15.46], [0.017, -7.112, 15.448], [-7.392, -0.015, 15.45], [0.049, -11.592, 15.469], [2.295, -9.357, 15.464], [-2.275, 0.04, 15.441], [-7.274, -2.334, 13.688], [0.011, -14.0, 13.77], [-4.849, -4.663, 13.599], [-2.42, -2.316, 13.717], [0.015, 0.023, 13.627], [-4.843, -9.325, 13.784], [-2.412, -6.999, 13.712], [0.007, -4.667, 13.778], [-2.416, -11.669, 13.736], [0.014, -9.346, 13.623], [2.435, -7.006, 13.716], [2.439, -11.659, 13.693], [-2.428, -14.015, 10.485], [0.0, -11.679, 10.485], [-4.855, -2.336, 10.485], [2.428, -14.015, 10.485], [-4.855, -11.679, 10.485], [-4.855, -7.008, 10.485], [-2.428, -4.672, 10.485], [0.0, -2.336, 10.485], [-2.428, -9.343, 10.485], [0.0, -7.008, 10.485], [-7.282, -4.672, 10.485], [2.428, -9.343, 10.485], [-7.282, -2.336, 8.729], [0.0, -14.015, 8.729], [-4.855, -4.672, 8.729], [-2.428, -2.336, 8.729], [0.0, 0.0, 8.729], [-4.855, -9.343, 8.729], [-2.428, -7.008, 8.729], [0.0, -4.672, 8.729], [-2.428, -11.679, 8.729], [0.0, -9.343, 8.729], [2.428, -7.008, 8.729], [2.428, -11.679, 8.729], [-2.428, -14.015, 7.0], [0.0, -11.679, 7.0], [-4.855, -2.336, 7.0], [2.428, -14.015, 7.0], [-4.855, -11.679, 7.0], [-4.855, -7.008, 7.0], [-2.428, -4.672, 7.0], [0.0, -2.336, 7.0], [-2.428, -9.343, 7.0], [0.0, -7.008, 7.0], [-7.282, -4.672, 7.0], [2.428, -9.343, 7.0]]}, "structure_after_dft": {"cell_A": [[-9.71, 0.0, 0.0], [4.855, -14.015, 0.0], [0.0, 0.0, 30.695]], "symbols": ["Mo", "S", "Se", "Mo", "S", "Se", "Mo", "S", "Se", "Mo", "S", "Se", "Mo", "S", "Se", "Mo", "S", "Se", "Mo", "S", "Se", "Mo", "S", "Se", "Mo", "S", "Se", "Mo", "S", "Se", "Mo", "S", "Se", "Mo", "S", "Se", "Mo", "S", "Se", "Mo", "S", "Se", "Mo", "S", "Se", "Bi", "Bi", "Bi", "Bi", "Bi", "Bi", "Bi", "Bi", "Bi", "Bi", "Bi", "Bi", "Pd", "Pd", "Pd", "Pd", "Pd", "Pd", "Pd", "Pd", "Pd", "Pd", "Pd", "Pd", "Bi", "Bi", "Bi", "Bi", "Bi", "Bi", "Bi", "Bi", "Bi", "Bi", "Bi", "Bi", "Bi", "Bi", "Bi", "Bi", "Bi", "Bi", "Bi", "Bi", "Bi", "Bi", "Bi", "Bi", "Pd", "Pd", "Pd", "Pd", "Pd", "Pd", "Pd", "Pd", "Pd", "Pd", "Pd", "Pd", "Bi", "Bi", "Bi", "Bi", "Bi", "Bi", "Bi", "Bi", "Bi", "Bi", "Bi", "Bi"], "positions_A": [[-8.172, -15.056, 21.951], [-8.168, -13.189, 20.426], [-8.172, -13.19, 23.646], [-9.789, -12.259, 21.953], [-9.79, -10.393, 20.434], [-9.789, -10.39, 23.648], [-11.407, -9.452, 21.957], [-11.399, -7.585, 20.437], [-11.412, -7.582, 23.65], [-13.025, -6.645, 21.949], [-13.016, -4.776, 20.422], [-13.03, -4.779, 23.643], [-4.934, -15.048, 21.966], [-4.935, -13.178, 20.44], [-4.934, -13.178, 23.653], [-6.554, -12.248, 21.957], [-6.554, -10.379, 20.428], [-6.552, -10.379, 23.646], [-8.173, -9.451, 21.956], [-8.181, -7.583, 20.434], [-8.167, -7.582, 23.649], [-9.79, -6.646, 21.964], [-9.791, -4.778, 20.448], [-9.789, -4.775, 23.655], [-11.408, -3.84, 21.961], [-11.398, -1.97, 20.44], [-11.411, -1.971, 23.653], [-1.698, -15.058, 21.95], [-1.7, -13.191, 20.425], [-1.697, -13.191, 23.645], [-3.315, -12.249, 21.956], [-3.314, -10.381, 20.428], [-3.318, -10.381, 23.647], [-4.934, -9.445, 21.95], [-4.934, -7.576, 20.418], [-4.935, -7.577, 23.64], [-6.554, -6.645, 21.948], [-6.561, -4.776, 20.419], [-6.549, -4.779, 23.641], [-8.172, -3.841, 21.959], [-8.181, -1.97, 20.437], [-8.167, -1.972, 23.651], [-4.934, -3.846, 21.943], [-4.934, -1.978, 20.416], [-4.935, -1.98, 23.639], [-7.258, -2.345, 17.081], [0.011, -14.064, 17.121], [-4.849, -4.662, 17.115], [-2.43, -2.337, 17.073], [0.011, 0.03, 17.063], [-4.847, -9.287, 17.108], [-2.429, -6.998, 17.072], [0.013, -4.672, 17.028], [-2.419, -11.689, 17.097], [0.01, -9.378, 17.072], [2.449, -6.989, 17.084], [2.434, -11.669, 17.095], [-7.207, -4.67, 15.315], [-4.851, -2.356, 15.318], [-4.856, -6.971, 15.323], [-2.49, -4.67, 15.322], [0.022, -2.309, 15.327], [-4.846, -11.611, 15.355], [-2.45, -9.356, 15.348], [0.021, -7.045, 15.334], [-7.236, 0.001, 15.339], [0.008, -11.745, 15.355], [2.463, -9.332, 15.344], [-2.461, 0.018, 15.344], [-7.276, -2.329, 13.586], [0.011, -14.035, 13.572], [-4.846, -4.664, 13.544], [-2.411, -2.326, 13.599], [0.006, 0.036, 13.625], [-4.846, -9.314, 13.582], [-2.414, -7.014, 13.6], [0.01, -4.676, 13.626], [-2.421, -11.683, 13.605], [0.005, -9.379, 13.62], [2.434, -7.008, 13.584], [2.436, -11.669, 13.606], [-2.428, -14.015, 10.661], [0.0, -11.679, 10.661], [-4.855, -2.336, 10.661], [2.428, -14.015, 10.661], [-4.855, -11.679, 10.661], [-4.855, -7.008, 10.661], [-2.428, -4.672, 10.661], [0.0, -2.336, 10.661], [-2.428, -9.343, 10.661], [0.0, -7.008, 10.661], [-7.282, -4.672, 10.661], [2.428, -9.343, 10.661], [-7.282, -2.336, 8.912], [0.0, -14.015, 8.912], [-4.855, -4.672, 8.912], [-2.428, -2.336, 8.912], [0.0, 0.0, 8.912], [-4.855, -9.343, 8.912], [-2.428, -7.008, 8.912], [0.0, -4.672, 8.912], [-2.428, -11.679, 8.912], [0.0, -9.343, 8.912], [2.428, -7.008, 8.912], [2.428, -11.679, 8.912], [-2.428, -14.015, 7.17], [0.0, -11.679, 7.17], [-4.855, -2.336, 7.17], [2.428, -14.015, 7.17], [-4.855, -11.679, 7.17], [-4.855, -7.008, 7.17], [-2.428, -4.672, 7.17], [0.0, -2.336, 7.17], [-2.428, -9.343, 7.17], [0.0, -7.008, 7.17], [-7.282, -4.672, 7.17], [2.428, -9.343, 7.17]]}}], "notes_on_the_results": {"notes": ["the contact's top layer has distorted, by up to 0.07 Å, as in a charge density wave that fits this cell or by the sheet's pull, while the slab's bottom was held flat, so the barriers and the step in the vacuum level include any change that this makes in the contact", "the sheet is polar, so its ionisation energy and affinity are those of the side that faces the contact; on the free sheet's far side the vacuum level differs from that side's by −0.74 eV, in r²SCAN", "in the slab's own method the sheet's conduction edge lies at +0.03 eV from the Fermi level, so with 0.1 eV of smearing electrons enter that band and hold the Fermi level there; the electron barrier uses HSE06's edge with its spin–orbit shift, which lies at +0.16 eV from that one"]}, "run_times": ["starting structure from the learned potential PET-MAD (117 atoms): 55 s on 16 vCPUs (AMD EPYC).", "r²SCAN+rVV10 relaxation in our DFT code (117 atoms): 607 s on 60 vCPUs (AMD EPYC).", "r²SCAN+rVV10 single point in our DFT code (117 atoms): 315 s on 60 vCPUs (Intel Xeon).", "r²SCAN+rVV10 single points on the whole and its two parts in our DFT code (117 atoms): 204 s on 60 vCPUs (AMD EPYC)."]}